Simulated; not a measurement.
{"formula": "Sr2PdAuGa4", "space_group": "Amm2", "property": "orbital make-up of the electronic states", "method": {"name": "r²SCAN, with Löwdin's projections of the states", "program": "our DFT code", "known_error": "In our tests on 61 crystals, our DFT code and VASP agreed within 0.05 eV on a centre and 1 point on a share nine times in ten, but another choice of orbitals often changes a share by 10 to 60% of itself, and typically moves a centre by 0.1 eV, or by 0.3 for an early metal's d and 0.7 for a metal's p."}, "notes": ["Our DFT code projects the states on free atoms' orbitals, made orthogonal by Löwdin's method, and our own script averages over energy, so counts and shares are approximate.", "A shell's centre is the mean energy of the middle 80% of its filled states, over all its element's atoms, and its marks are the means around their 10% and 90% points. Its count includes its share of the bonds, so a formally empty shell has one too.", "Energies are from the Fermi level, and states are counted down to −12 eV, or −17 for Ga 4s and Ga 4p. A shell may have gaps between its marks, so its centre is a mean and needn't be a level. Weight in a distant band can pull a mark far out, and the centre too.", "Densities of states are of both spins, and are converged to about 5%, except beside narrow peaks and in dips. Those at the Fermi level are averaged over about 0.1 eV, so beside a steep edge they take in its tail.", "The rest of the states lies in shells that aren't named, such as most elements' outer s, or in no orbital, as between the atoms. Most metals' empty p shells aren't projected on, so their neighbours' counts and shares take in part of that weight.", "The empty d shell of Sr is projected on for the shares, and not for the counts.", "The d shell of Sr is wide enough to take in part of the neighbours' states, so its weight at the Fermi level can be too high.", "These states are calculated without spin–orbit coupling, which would split Au 5d."], "values": {"filled_shells": {"Pd 4d": {"electrons_per_atom": 9.3, "centre_eV": -3.51, "lower_mark_eV": -4.8, "upper_mark_eV": -2.2}, "Au 5d": {"electrons_per_atom": 9.5, "centre_eV": -5.37, "lower_mark_eV": -6.6, "upper_mark_eV": -4.0}, "Ga 4s": {"electrons_per_atom": 1.3, "centre_eV": -6.05, "lower_mark_eV": -8.8, "upper_mark_eV": -1.6}, "Ga 4p": {"electrons_per_atom": 2.4, "centre_eV": -2.63, "lower_mark_eV": -6.8, "upper_mark_eV": -0.4}}, "states_at_the_fermi_level_per_eV_per_atom": 0.39, "mean_states_per_eV_per_atom_in_ranges_from_the_fermi_level": {"−1.5 to 0 eV": 0.47, "−0.3 to 0 eV": 0.44, "0 to 0.3 eV": 0.36, "0 to 1.5 eV": 0.33}, "shares_at_the_fermi_level_percent": {"Ga 4p": 53, "Sr 4d": 25, "Ga 4s": 7, "Pd 4d": 6, "Au 5d": 3, "the rest": 7}, "states_at_the_fermi_level_per_eV_per_atom_of_its_element": {"Sr 4d": 0.39, "Pd 4d": 0.19, "Au 5d": 0.088, "Ga 4s": 0.056, "Ga 4p": 0.41}}, "structure": {"cell": {"a": 7.273, "b": 4.273, "c": 11.403}, "sites": [["Sr", "2a", 0, 0, 0], ["Sr", "2b", 0.5, 0, 0.1142], ["Pd", "2a", 0, 0, 0.2749], ["Au", "2b", 0.5, 0, 0.8359], ["Ga", "4c", 0.1851, 0, 0.7187], ["Ga", "4c", 0.3031, 0, 0.393]], "relaxed_in": "r²SCAN", "starting_structure": "a calculated one from the Open Quantum Materials Database"}, "ground_state": {"method": "r²SCAN", "program": "our DFT code", "energy_above_hull_meV_per_atom": 64, "magnetic_order": "none"}, "notes_on_the_results": {"notes": ["Within 1.5 eV of the Fermi level the density of states, per eV and atom and averaged over about 0.1 eV, is highest (0.61) at −1.10 eV. It stays above half of that from −1.43 to +0.88 eV. Within 1.5 eV of the Fermi level it is lowest (0.27) at the lower end of that range."]}, "run_times": {"this_property": ["Our DFT code, r²SCAN single point with density of states, 2 runs (8 atoms, 405 k-points, 2,304-point k-mesh for the density of states): 33 to 34 s each on 16 vCPUs (AMD EPYC).", "Of these, the runs added for the analysis of the shells (methods run: r²SCAN) used 8.8 vCPU-minutes.", "Of these, the runs added for the analysis of the Fermi level (methods run: r²SCAN) used 9.1 vCPU-minutes.", "A calculation may also rest on runs that weren't added for it."]}}